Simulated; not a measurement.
{"step": "CH3O* → HCHO* + H*", "covered_by": "Si*, 24 in the cell, or 15.6 a nm²", "face": "NbSi₂(10-12)", "about": "Part of a network of reactions for the thermal atomic layer deposition of NbSi2 on itself. The slab was cut from the crystal at rev-vdW-DF2's lattice (a = 4.810, c = 6.607 Å), and is 7.6 Å thick, with its lowest 52% of atoms held and Si outermost. In rev-vdW-DF2 it had the lowest surface energy, by only 1 to 3%, of 24 endings of 6 low-index faces that aren't polar, each in its smallest cell, at chemical potentials midway between those of the film's equilibria with its two neighbouring solids. In rev-vdW-DF2's tests of this slab with Cl, CO and an adatom, a finer k-mesh than the energies' moved an energy of adsorption by up to 0.006 eV (0.5%), a wider cell (where the site was the same) by 0.01 eV (1.0%), and more held layers by 0.03 eV (2.5%), where the percentages are of those energies' mean size.", "method": "Plane-wave PAW DFT in our DFT code. rev-vdW-DF2 made the structures and vibrations, from starts that learned potentials proposed, and r²SCAN+rVV10, optB88-vdW and RPBE are single points on those structures. optB88-vdW is close kin to rev-vdW-DF2, so their agreement shows little. RPBE has no dispersion, so it binds large fragments too weakly, to the slab and to each other. A star marks what is adsorbed. Energies are electronic, with no zero-point energy unless they say so. PET-MAD ran with D3 dispersion. The slab is Nb27Si60, with its lowest 45 atoms held, in a cell of 1.53 nm² by 27.5 Å, with a dipole correction. Its k-mesh is 2×2 shifted for structures and 3×3 shifted for energies, which are extrapolated from a Gaussian smearing of 0.2 eV. Each energy had a search for lower electronic states. rev-vdW-DF2's also tested for a magnet, and the other methods have spin only where it found one. In a bond or a structure the slab's atoms are marked (s) and the layer's (l), and z is from the slab's highest atom under the layer alone. Atoms count as bonded within 1.22 times the sum of their covalent radii plus 0.1 Å, and hollows of different stacking aren't told apart. Wavenumbers are with the slab held still, so by the reduced mass the stretch of a bond to one of its atoms is too low, by up to about half where that atom is much the lighter. The layer is held still too, so the stretch of a heavy atom's bond to one of its light atoms can be several times too low. The layer serves as the surface. Its atoms stay near their places in the lowest arrangement found in which all touch the slab, and none of the slab's moves by over about 1.8 Å. Each energy is taken against that layer alone. Whatever the equation names is added to the whole layer. Whether such a layer would form, or last at a process's temperature, isn't tested here. Each reactant and product is at its lowest found, in a cell of its own with the whole layer.", "the_layer_alone_in_rev-vdW-DF2": {"copies_by_their_bonds": {"Si to 1 Nb and 1 Si": 9, "Si to 1 Si": 5, "Si to 1 Nb and 3 Si": 3, "Si to 2 Nb and 1 Si": 2, "Si to 2 Nb and 2 Si": 2, "Si to 2 Nb and 4 Si": 1, "Si to 1 Nb and 2 Si": 1, "Si to 2 Si": 1}, "contacts_of_bonding_length_between_copies": {"Si–Si": 39}, "it_rebuilds_the_face": "It moves atoms of the slab by up to about 0.9 Å."}, "search": "The learned potential PET-MAD began 18 scans and 40 guesses with the bonds half made, and refined the lowest. Another search began from a low pose of CH3O* that DFT had relaxed, and DFT also tried pulling that apart. DFT tried only the lowest few paths, and a lower one may exist. Moves between sites are taken to be faster than the step.", "known_errors": ["Against 15 barriers of small molecules on Ru, Rh, Ir and NiAl, derived from measurements (three are those of functionals that match molecular beams, one of them RPBE), the mean absolute error was 0.41 eV (46% of the mean size) in rev-vdW-DF2, 0.50 (55%) in r²SCAN+rVV10, 0.35 (39%) in optB88-vdW and 0.16 (18%) in RPBE. On average rev-vdW-DF2 put the 7 from the gas 0.56 eV (77%) too low, the 5 splittings on the surface 0.29 eV (31%) too low and the 3 recombinations 0.28 eV (22%) too high. In rev-vdW-DF2, 29 differences between them of over 0.2 eV (0.87 on average) were 58% off, and 86% had the right sign. So rev-vdW-DF2 missed our pass mark (0.2 eV and 25%, with differences under 50% off and 85% right in sign). RPBE met it. Trends between faces are barely tested. No measured case had a halogen, a precursor or a large ligand, or was on Mo or a silicide.", "That check is of clean faces. Among spectators only two values were checked, water's binding among O on Ru and CO's barrier to burning among O on Rh (with 0.44 of a layer, against the measured 0.5), and the mean absolute error was 0.18 eV (20% of the mean size) in rev-vdW-DF2, 0.33 (37%) in r²SCAN+rVV10, 0.18 (21%) in optB88-vdW and 0.27 (30%) in RPBE. These are too few for a pass.", "A lower arrangement may exist. A fragment that is no step's reactant has seldom had such a start.", "Of 161 random states and tops on covered faces, a search twice as long from another seed found one lower by over 0.1 eV for 29 (18%), by 1.12 eV at most, and only a higher one for 25. It found one for 1 of the 2 that had none.", "In 14 random cases with no spin in the narrower cells, VASP's r²SCAN+rVV10 gave the saddles' heights over their two ends within 0.008 eV of this program's on average (1.0% of their mean size), and 0.04 eV at worst."], "outcome": "On the lowest proposed path DFT couldn't converge this step's saddle, so the barrier is only an estimate, which may be too high or too low. The top is no stationary point: DFT relaxed it with its reacting coordinates held where PET-MAD's path was highest, and with springs on any other bond within the adsorbate that was about to part. ", "top_above_the_reactants_eV": {"clean": {"rev-vdW-DF2": 1.55, "r²SCAN+rVV10": 1.51, "optB88-vdW": 1.63, "RPBE": 1.65}}, "in_rev-vdW-DF2": {"apart": {"CH3O*": "O to 1 Si", "HCHO*": "C to 1 Si; O to 1 Si"}, "at_the_top": {"bonds_to_the_slab_Å": {"H4–Si(l)": [1.54], "O5–Si(l)": [1.77]}, "own_bonds_Å": {"C1–H2": 1.09, "C1–H3": 1.1, "C1–O5": 1.3}, "bader_charge_e": -1.09, "bader_charges_e": {"C1": 0.65, "H2": 0.08, "H3": 0.07, "H4": -0.57, "O5": -1.32}, "work_function_eV": {"the_layer_alone": 4.73, "with_it": 4.4}, "moment_of_the_cell_μB": 0.53, "wavenumbers_cm-1": "97i 79 203 221 252 389 426 607 794 1173 1237 1463 1802 2989 3132", "structure_Å": "C1 0.00 0.00 4.32; H2 -0.36 0.23 5.33; H3 1.06 0.08 4.05; H4 -0.14 2.14 3.87; O5 -0.83 -0.61 3.53; Si(l) -0.32 2.66 2.44; Si(l) -0.59 -0.91 1.81"}}, "notes": ["The top's structure and vibrations were found without spin. Its single point has spin, which lowers it by 0.03 eV in rev-vdW-DF2."], "doubts": ["Some of these results are doubtful; see the notes after them."], "notes_on_the_results": {"doubts": ["CH3O* moves distant atoms of the slab or the layer by up to 1.48 Å, so its energy may include a change of the face itself.", "In rev-vdW-DF2 2 of 3 starts of CH3O* didn't stay as they were. The lowest of those moved an atom of the surface by 2.1 Å, 0.45 eV below the given state, which may be short-lived.", "HCHO* moves distant atoms of the slab or the layer by up to 1.04 Å, so its energy may include a change of the face itself.", "In rev-vdW-DF2 1 of 5 starts of HCHO* didn't stay as they were. The lowest of those moved an atom of the surface by 2.1 Å, 0.34 eV below the given state, which may be short-lived.", "HCHO* on the clean face moves an atom of the slab by 1.38 Å, so it doesn't simply lie on the face as that was cut.", "The top moves distant atoms of the slab or the layer by up to 1.4 Å, so its energy may include a change of the face itself.", "The layer itself may not last. In rev-vdW-DF2 a structure of it in which a copy rose out of contact with the slab lay 0.68 eV lower, and was set aside."]}, "run_times": ["a search for a fragment's layers with the learned potential PET-MAD (120 atoms): 4,608 s on 16 vCPUs (AMD EPYC).", "anneals by molecular dynamics, and relaxations with a learned potential, and not DFT (111 atoms): 106 s on one shared H100.", "relaxations with a learned potential, and not DFT (111 atoms): 2 s on one shared H100.", "rev-vdW-DF2 relaxation of a slab in our DFT code, 8 runs (111 atoms): 88 to 147 s each on 16 vCPUs (AMD EPYC).", "rev-vdW-DF2 single point on a slab in our DFT code, with a search for lower electronic states, 4 runs (111 to 116 atoms): 32 to 546 s each on 16 vCPUs (AMD EPYC, Intel Xeon).", "a search for a fragment's poses with the learned potential PET-MAD (116 atoms): 630 s on 16 vCPUs (Intel Xeon).", "a search for a step's saddles with the learned potential PET-MAD, 2 runs (116 atoms): 1,511 to 2,051 s each on 16 vCPUs (Intel Xeon).", "rev-vdW-DF2 search for a saddle and its ends in our DFT code, with the learned potential PET-MAD choosing the steps, 3 runs (116 atoms): 940 to 5,695 s each on 16 vCPUs (AMD EPYC).", "r²SCAN+rVV10 single point on a slab in our DFT code, with a search for lower electronic states (111 atoms): 578 s on 16 vCPUs (Intel Xeon).", "optB88-vdW single point on a slab in our DFT code, with a search for lower electronic states (111 atoms): 296 s on 16 vCPUs (Intel Xeon).", "RPBE single point on a slab in our DFT code, with a search for lower electronic states (111 atoms): 99 s on 16 vCPUs (Intel Xeon).", "r²SCAN+rVV10 single point on a slab in our DFT code, with a search for lower electronic states (116 atoms): 192 s on 32 vCPUs (AMD EPYC).", "optB88-vdW single point on a slab in our DFT code, with a search for lower electronic states (116 atoms): 127 s on 32 vCPUs (AMD EPYC).", "RPBE single point on a slab in our DFT code, with a search for lower electronic states (116 atoms): 96 s on 32 vCPUs (AMD EPYC).", "rev-vdW-DF2 force constants of an adsorbate by finite differences in our DFT code (116 atoms): 1,418 s on 16 vCPUs (Intel Xeon)."]}